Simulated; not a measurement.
{"title": "SiHCl₃(g) → SiCl₃* + H*, at two top atoms that face each other across a trough (bare Si and bare Si) on otherwise H-covered Si(110)", "sort": "dissociative adsorption", "process": "epitaxy on Si from the vapour, or its doping, pretreatment or contamination", "equation": "SiHCl₃(g) → SiCl₃* + H*", "surface": "H-covered Si(110): unreconstructed. Each dangling bond bears H, except at the reacting site. The site is two top atoms that face each other across a trough (Si and Si), which are bare. What it costs to uncover a site isn't counted. In the equation, * marks a group on the surface.", "molecules": ["trichlorosilane"], "series": [{"series": "dissociative adsorption, as the site changes (reaction: SiHCl₃(g) → SiCl₃* + H*; crystal: Si; face: (110); cover of the other sites: H)", "what_changes": "the site", "here": "at two top atoms that face each other across a trough (bare Si and bare Si)"}, {"series": "dissociative adsorption, as the reaction changes (crystal: Si; face: (110); cover of the other sites: H; at two top atoms that face each other across a trough (bare Si and bare Si))", "what_changes": "the reaction", "here": "SiHCl₃(g) → SiCl₃* + H*"}], "method": {"slab": "The slab has 5 atomic layers, and was built at the bulk's r²SCAN+rVV10 lattice constants. Its lowest layer is held, as is the underside's ending of H. The top's reconstruction and cover were chosen, and weren't tested against others. For this record DFT relaxed all but the 24 held atoms of the slab's 82 (Si₆₀H₂₂), in a periodic cell of 11.53 by 10.87 Å at 90° (1.25 nm²) that is 25 Å high.", "dft": "Plane-wave PAW DFT in our DFT code, with a cutoff of 510 eV (around which the plane waves fade out), a 2×2 mesh of k-points shifted from Γ by 0.5 and 0.5 of a step, Gaussian smearing of 0.02 eV and a dipole correction. Each gas is one molecule in a box, at the same cutoff. Structures were converged on r²SCAN+rVV10's own forces, to 0.03 eV/Å unless a doubt says otherwise, by our optimiser, in which a learned potential only chooses the next point. Each energy is then a single point with a search for lower electronic states, magnetic ones included. The values in HSE06-D3(BJ), rev-vdW-DF2 and RPBE are such single points on r²SCAN+rVV10's structures, and not those methods' own minima or saddles. RPBE has no dispersion term, so can put a state that dispersion binds, as it does a large adsorbed molecule, far too high.", "search": "Paths were searched with the potential PET-MAD (PET-MAD-S 1.6, learned from r²SCAN without spin), with D3(BJ) added. From 2 choices of reacting atoms it relaxed 96 poses with the bonds half made, tried to climb from 2 of them to saddles, and drove the bonds from 10 other starts, and found 6 paths, repeats included. One of the lowest paths was then tried in DFT. Each saddle has a negative curvature in DFT, and was followed down on both sides. A lower path, or another reaction altogether, may exist. Any barrier between the gas and the path's start wasn't searched for in DFT.", "zero_point_terms": "They are harmonic, from the vibrations of 17 atoms at and around the reacting bonds, with all the others held. Each is for r²SCAN+rVV10's own states, and needn't suit a method whose value is between others."}, "known_errors": ["This sort of step missed our check against measurements. Against 3 measured activation energies of hydrides' and HCl's sticking on Si(001) and Ge(001), with zero-point terms added and the lowest of our mechanisms for each, r²SCAN+rVV10 was off by 0.33 eV on average (98% of their mean size), and too low in each. On the same structures the error was 0.26 eV (77%) in HSE06-D3(BJ), 0.21 eV (62%) in rev-vdW-DF2, 0.19 eV (57%) in RPBE. An apparent activation energy of sticking is only a rough measure of the saddle's energy from the gas.", "In 94 random steps of this kind, a second search with two to four times the tries found a path more than 0.1 eV lower, or one with no barrier, in 6, where barriers averaged 1.0 eV. Six slower ones hadn't ended, and neither search can find a mechanism that wasn't among its routes.", "On our structures, mostly of non-metals, VASP's single points repeated 133 of r²SCAN+rVV10's barriers to 0.008 eV on average (1% of their mean size), and 159 reaction energies to 0.012 eV (1%). A finer k-mesh moved such values by under 0.01 eV on average (under 1%), and by 0.17 eV at most.", "Energies are electronic ones, extrapolated to no smearing, with no zero-point, thermal or entropy terms and no spin–orbit coupling. They hold for this slab and coverage, and the slab's size wasn't varied for this case."], "reacting_bonds": {"site_and_mechanism": "SiCl₃ goes to a surface Si atom and H to the other", "bonds_to_form": ["Si83–Si8", "H87–Si5"], "bonds_to_break": ["Si83–H87"]}, "outcome": "One saddle was found on the path.", "values": [{"quantity": "barrier", "definition": "The energy of the saddle less that of the path's start.", "eV": {"r²SCAN+rVV10": 0.25, "HSE06-D3(BJ)": 0.26, "rev-vdW-DF2": 0.11, "RPBE": 0.37}, "agreement": "The slab's 3 methods with dispersion span 0.15 eV, or 60% of r²SCAN+rVV10's value.", "zero_point_term_to_add_eV": {"r²SCAN+rVV10": -0.08}}, {"quantity": "saddle's energy from the gas", "definition": "The energy of the saddle less that of the reactants apart. It's negative where the saddle lies below the gas's level.", "eV": {"r²SCAN+rVV10": -0.06, "HSE06-D3(BJ)": -0.25, "rev-vdW-DF2": -0.19, "RPBE": 0.65}, "agreement": "The slab's 3 methods with dispersion agree on the sign, and span 0.19 eV. RPBE, without dispersion, has the opposite sign to r²SCAN+rVV10.", "zero_point_term_to_add_eV": {"r²SCAN+rVV10": -0.08}}, {"quantity": "reverse barrier", "definition": "The energy of the saddle less that of the path's end.", "eV": {"r²SCAN+rVV10": 2.24, "HSE06-D3(BJ)": 2.29, "rev-vdW-DF2": 2.14, "RPBE": 2.16}, "agreement": "The slab's 3 methods with dispersion span 0.15 eV, or 7% of r²SCAN+rVV10's value.", "zero_point_term_to_add_eV": {"r²SCAN+rVV10": -0.1}}, {"quantity": "largest rise", "definition": "Each method's own largest rise from one state to a later one, between the reactants and the products, among the states that it calculated. In r²SCAN+rVV10 it's from the path's start to the saddle.", "eV": {"r²SCAN+rVV10": 0.25, "HSE06-D3(BJ)": 0.26, "rev-vdW-DF2": 0.11, "RPBE": 0.65}, "agreement": "The slab's 3 methods with dispersion span 0.15 eV, or 60% of r²SCAN+rVV10's value.", "zero_point_term_to_add_eV": {"r²SCAN+rVV10": -0.08}}, {"quantity": "adsorption energy", "definition": "The energy of the path's start less that of the reactants apart. It's negative where the gas binds, before it reacts. Only places near the reacting sites were searched.", "eV": {"r²SCAN+rVV10": -0.31, "HSE06-D3(BJ)": -0.51, "rev-vdW-DF2": -0.31, "RPBE": 0.28}, "agreement": "The slab's 3 methods with dispersion agree on the sign, and span 0.20 eV, or 65% of r²SCAN+rVV10's value. RPBE, without dispersion, has the opposite sign to r²SCAN+rVV10.", "zero_point_term_to_add_eV": {"r²SCAN+rVV10": 0.0}}, {"quantity": "reaction energy", "definition": "The energy of the path's end less that of the reactants apart. It's negative where the step releases energy. The product is the minimum in which this path ends, and may not be the lowest.", "eV": {"r²SCAN+rVV10": -2.3, "HSE06-D3(BJ)": -2.54, "rev-vdW-DF2": -2.33, "RPBE": -1.52}, "agreement": "The slab's 3 methods with dispersion agree on the sign, and span 0.24 eV, or 10% of r²SCAN+rVV10's value. RPBE, without dispersion, has the same sign as r²SCAN+rVV10.", "zero_point_term_to_add_eV": {"r²SCAN+rVV10": 0.02}}], "rate_constants": {"about": "log₁₀ of rates in s⁻¹ over one saddle at one site, by harmonic transition-state theory. Each takes its method's energies, and r²SCAN+rVV10's quantum vibrations of the atoms that the zero-point terms cover, with those under 50 cm⁻¹ raised to that. The spread is that of the methods with dispersion. It isn't the whole error, since tunnelling, other paths, anharmonic motion and the other atoms' entropy are left out. None is given where a barrier is too low for the theory, or from a molecule that the method binds by under 3kT. They haven't been checked against measurements, and aren't rates of growth or etching.", "tables": [{"of": "From the gas over the saddle. It's for a free site and an ideal gas at 1 Torr, and holds while adsorbed molecules mostly desorb again. None is given where they would mostly fill the site.", "rates": [{"celsius": 400, "log10_per_second": {"r²SCAN+rVV10": 2.3, "HSE06-D3(BJ)": 3.7, "rev-vdW-DF2": 3.3, "RPBE": -3.0}, "spread_in_decades": 1.4}, {"celsius": 600, "log10_per_second": {"r²SCAN+rVV10": 2.3, "HSE06-D3(BJ)": 3.4, "rev-vdW-DF2": 3.1, "RPBE": -1.8}, "spread_in_decades": 1.1}, {"celsius": 800, "log10_per_second": {"r²SCAN+rVV10": 2.4, "HSE06-D3(BJ)": 3.2, "rev-vdW-DF2": 3.0, "RPBE": -1.0}, "spread_in_decades": 0.8}, {"celsius": 1000, "log10_per_second": {"r²SCAN+rVV10": 2.4, "HSE06-D3(BJ)": 3.2, "rev-vdW-DF2": 3.0, "RPBE": -0.4}, "spread_in_decades": 0.8}]}, {"of": "From the path's start over the saddle. The molecule can desorb instead, so this doesn't rank gases by how readily they react.", "rates": [{"celsius": 400, "log10_per_second": {"r²SCAN+rVV10": 11.1, "HSE06-D3(BJ)": 11.1, "rev-vdW-DF2": 12.2, "RPBE": null}, "spread_in_decades": 1.1}, {"celsius": 600, "log10_per_second": {"r²SCAN+rVV10": 11.5, "HSE06-D3(BJ)": 11.4, "rev-vdW-DF2": 12.3, "RPBE": null}, "spread_in_decades": 0.9}, {"celsius": 800, "log10_per_second": {"r²SCAN+rVV10": 11.7, "HSE06-D3(BJ)": 11.7, "rev-vdW-DF2": 12.4, "RPBE": null}, "spread_in_decades": 0.7}, {"celsius": 1000, "log10_per_second": {"r²SCAN+rVV10": null, "HSE06-D3(BJ)": 11.8, "rev-vdW-DF2": null, "RPBE": null}}]}, {"of": "Backwards from the path's end over the saddle.", "rates": [{"celsius": 400, "log10_per_second": {"r²SCAN+rVV10": -2.5, "HSE06-D3(BJ)": -2.9, "rev-vdW-DF2": -1.7, "RPBE": -1.9}, "spread_in_decades": 1.2}, {"celsius": 600, "log10_per_second": {"r²SCAN+rVV10": 1.3, "HSE06-D3(BJ)": 1.0, "rev-vdW-DF2": 1.9, "RPBE": 1.7}, "spread_in_decades": 0.9}, {"celsius": 800, "log10_per_second": {"r²SCAN+rVV10": 3.7, "HSE06-D3(BJ)": 3.4, "rev-vdW-DF2": 4.2, "RPBE": 4.0}, "spread_in_decades": 0.8}, {"celsius": 1000, "log10_per_second": {"r²SCAN+rVV10": 5.3, "HSE06-D3(BJ)": 5.1, "rev-vdW-DF2": 5.7, "RPBE": 5.6}, "spread_in_decades": 0.6}]}]}, "notes": ["In the potential, 1 of the 6 paths that were found reached the product with no saddle.", "HSE06-D3(BJ)'s values are less sure, since the program warned of the saddle (dispersion reference change)."], "states": {"about": "All of these are r²SCAN+rVV10's, unless a key names another method. An atom's number is its place in the cell, and a bonded neighbour is any atom within about 1.3 times the sum of the covalent radii, which at a saddle can be a mere contact. Energies count from the surface before the step, with any arriving gas far away. An imaginary wavenumber is from DFT's curvature along a direction that the optimiser's model gave, so its size is a lower limit. Stiff vibrations are the harmonic ones above 1300 cm⁻¹, of the atoms around the reacting bonds alone. Bader's charges are left out where their basins were doubtful, and on a slab with covalent bonds between like atoms, where their signs can mislead. Löwdin's are on another scale, and are too positive by the electrons that their orbitals miss, as their mean shows. Atoms' moments are Hirshfeld's. A slab's gap and edges are those of the whole thin slab at its k-points, surface states and underside included, so they aren't the material's own. Those points omit Γ, so they can overstate even the slab's gap, and serve only to compare states. Where a molecule has no bound empty level, its LUMO is a state of its box. The dipole is the whole cell's, and is positive where its positive end is on top.", "in_order": [{"state": "the surface before the step", "is": "a minimum", "stiff_vibrations_per_cm": [2148, 2149, 2152, 2157], "bonded_neighbours_Å": {"Si5": "Si2 2.33, Si17 2.33, Si3 2.33", "Si8": "Si11 2.33, Si20 2.33, Si10 2.33"}, "loewdin_charges_e": {"Si5": 0.02, "Si8": 0.02, "mean of all atoms": 0.04}, "moments_muB": {"cell": 0.0, "Si8": 0.57, "Si5": -0.57}, "gap_eV": {"r²SCAN+rVV10": 1.21, "HSE06-D3(BJ)": 1.55}, "band_edges_from_the_vacuum_eV": {"r²SCAN+rVV10": {"highest_filled": -5.09, "lowest_empty": -3.88}, "HSE06-D3(BJ)": {"highest_filled": -5.27, "lowest_empty": -3.73}}, "dipole_e_Å": -0.02}, {"state": "the arriving gas", "is": "a molecule of SiHCl₃", "lengths_Å": {"Si83–H87": 1.47}, "stiff_vibrations_per_cm": [2303], "bonded_neighbours_Å": {"Si83": "H87 1.47, Cl86 2.03, Cl84 2.03, Cl85 2.03", "H87": "Si83 1.47"}, "loewdin_charges_e": {"Si83": 1.09, "H87": -0.08, "mean of all atoms": 0.07}, "homo_lumo_gap_eV": {"r²SCAN+rVV10": 7.45, "HSE06-D3(BJ)": 8.21}}, {"state": "the path's start", "is": "a minimum", "energy_eV": -0.31, "lengths_Å": {"Si83–Si8": 4.07, "H87–Si5": 2.91, "Si83–H87": 1.47}, "stiff_vibrations_per_cm": [2150, 2151, 2154, 2160, 2267], "bonded_neighbours_Å": {"Si5": "Si3 2.32, Si2 2.32, Si17 2.33", "Si8": "Si10 2.32, Si11 2.33, Si20 2.33", "Si83": "H87 1.47, Cl84 2.03, Cl85 2.03, Cl86 2.03", "H87": "Si83 1.47"}, "loewdin_charges_e": {"Si5": 0.01, "Si8": 0.01, "Si83": 1.05, "H87": -0.11, "mean of all atoms": 0.04}, "moments_muB": {"cell": 0.0, "Si8": 0.55, "Si5": -0.53}, "gap_eV": {"r²SCAN+rVV10": 1.16, "HSE06-D3(BJ)": 1.5}, "dipole_e_Å": -0.14}, {"state": "the saddle", "is": "a saddle", "energy_eV": -0.06, "lengths_Å": {"Si83–Si8": 3.45, "H87–Si5": 1.95, "Si83–H87": 1.58}, "angles_deg": {"H87–Si83–Si8": 62, "Si83–H87–Si5": 144}, "imaginary_wavenumber_per_cm": 620, "stiff_vibrations_per_cm": [1501, 2149, 2156, 2157, 2164], "bonded_neighbours_Å": {"Si5": "Si17 2.32, Si2 2.33, Si3 2.33", "Si8": "Si11 2.33, Si20 2.34, Si10 2.35", "Si83": "H87 1.58, Cl84 2.04, Cl85 2.05, Cl86 2.06", "H87": "Si83 1.58"}, "loewdin_charges_e": {"Si5": 0.09, "Si8": -0.02, "Si83": 0.95, "H87": -0.09, "mean of all atoms": 0.04}, "moments_muB": {"cell": 0.0, "Si8": 0.43, "Si5": -0.31, "Si83": -0.11}, "gap_eV": {"r²SCAN+rVV10": 0.83, "HSE06-D3(BJ)": 1.1}, "dipole_e_Å": -0.25}, {"state": "the path's end", "is": "a minimum", "energy_eV": -2.3, "lengths_Å": {"Si83–Si8": 2.36, "H87–Si5": 1.49, "Si83–H87": 3.65}, "stiff_vibrations_per_cm": [2147, 2152, 2173, 2175, 2194], "bonded_neighbours_Å": {"Si5": "H87 1.49, Si3 2.34, Si2 2.34, Si17 2.35", "Si8": "Si10 2.35, Si11 2.35, Si83 2.36, Si20 2.40", "Si83": "Cl84 2.05, Cl86 2.05, Cl85 2.06, Si8 2.36", "H87": "Si5 1.49"}, "loewdin_charges_e": {"Si5": 0.14, "Si8": -0.03, "Si83": 0.91, "H87": -0.05, "mean of all atoms": 0.04}, "gap_eV": {"r²SCAN+rVV10": 2.05, "HSE06-D3(BJ)": 2.49}, "dipole_e_Å": -0.25}]}, "structures": {"about": "Positions in Å of the reacting groups and the atoms that hold them, with the vacuum along +z. The slab is periodic in its plane, so two bonded atoms may be printed a cell apart. The minima and saddles are r²SCAN+rVV10's.", "the path's start": "Si2 3.83 1.37 14.89; Si3 7.70 1.36 14.89; Si5 5.77 2.65 14.81; Si8 3.84 6.85 14.82; Si10 1.91 8.15 14.89; Si11 5.77 8.15 14.90; Si17 5.77 4.08 12.97; Si20 3.84 5.43 12.97; Si83 5.51 4.86 17.95; Cl84 3.88 3.87 18.66; Cl85 5.62 6.70 18.78; Cl86 7.19 3.80 18.40; H87 5.39 4.99 16.49", "the saddle": "Si2 3.82 1.40 14.90; Si3 7.67 1.41 14.91; Si5 5.74 2.71 14.79; Si8 3.89 6.76 14.91; Si10 1.96 8.09 14.93; Si11 5.77 8.14 14.88; Si17 5.76 4.09 12.92; Si20 3.84 5.44 12.98; Si83 5.30 4.81 17.39; Cl84 3.64 3.93 18.18; Cl85 5.46 6.70 18.19; Cl86 6.93 3.80 18.13; H87 5.40 4.29 15.90", "the path's end": "Si2 3.84 1.33 14.87; Si3 7.70 1.35 14.88; Si5 5.77 2.67 14.87; Si8 3.84 6.89 14.97; Si10 1.89 8.19 14.86; Si11 5.80 8.19 14.86; Si17 5.77 4.07 12.99; Si20 3.84 5.43 13.07; Si83 3.85 6.41 17.28; Cl84 2.22 5.42 18.03; Cl85 3.83 8.26 18.17; Cl86 5.51 5.46 18.01; H87 5.77 3.53 16.09"}, "run_times": ["relaxations with the learned potential PET-MAD and D3(BJ) (82 atoms): 25 s on 8 vCPUs (AMD EPYC).", "r²SCAN+rVV10 relaxation in our DFT code, with the learned potential PET-MAD choosing the steps, 7 runs (82 to 87 atoms): 34 to 171 s each on 16 vCPUs (AMD EPYC).", "r²SCAN+rVV10 single point in our DFT code, with a search for lower electronic states, 10 runs (82 to 87 atoms): 90 to 260 s each on 16 vCPUs (AMD EPYC).", "search for the step's paths with the learned potential PET-MAD and D3(BJ) (87 atoms): 1,934 s on 16 vCPUs (AMD EPYC).", "r²SCAN+rVV10 relaxation of a molecule in our DFT code, with the learned potential PET-MAD choosing the steps (5 atoms): 15 s on 8 vCPUs (AMD EPYC).", "r²SCAN+rVV10 single point of a molecule in our DFT code, with a search for lower electronic states (5 atoms): 18 s on 8 vCPUs (AMD EPYC).", "r²SCAN+rVV10 search for saddles and their ends in our DFT code, with the learned potential PET-MAD choosing the steps (87 atoms): 986 s on 16 vCPUs (AMD EPYC).", "rev-vdW-DF2 single point of a molecule in our DFT code, with a search for lower electronic states (5 atoms): 12 s on 8 vCPUs (AMD EPYC).", "RPBE single point of a molecule in our DFT code, with a search for lower electronic states (5 atoms): 7 s on 8 vCPUs (AMD EPYC).", "HSE06-D3(BJ) single point of a molecule in our DFT code, with a search for lower electronic states (5 atoms): 16 s on 8 vCPUs (AMD EPYC).", "rev-vdW-DF2 single point in our DFT code, with a search for lower electronic states (82 atoms): 86 s on 16 vCPUs (AMD EPYC).", "RPBE single point in our DFT code, with a search for lower electronic states (82 atoms): 83 s on 16 vCPUs (AMD EPYC).", "HSE06-D3(BJ) single point in our DFT code, with a search for lower electronic states (82 atoms): 20 s on one H200.", "rev-vdW-DF2 single points on 3 structures in our DFT code, with a search for lower electronic states (87 atoms): 298 s on 16 vCPUs (AMD EPYC).", "RPBE single points on 3 structures in our DFT code, with a search for lower electronic states (87 atoms): 239 s on 16 vCPUs (AMD EPYC).", "HSE06-D3(BJ) single points on 3 structures in our DFT code, with a search for lower electronic states (87 atoms): 51 s on one H200.", "r²SCAN+rVV10 force constants by finite differences in our DFT code, 4 runs (82 to 87 atoms): 820 to 3,193 s each on 16 vCPUs (AMD EPYC, Intel Xeon).", "r²SCAN+rVV10 force constants by finite differences in our DFT code (5 atoms): 65 s on 8 vCPUs (AMD EPYC)."]}